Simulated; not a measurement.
{"formula": "CoO2", "space_group": "C2/m", "property": "orbital make-up of the electronic states", "method": {"name": "r²SCAN+U+rVV10 (U = 2.3 eV on Co), with Löwdin's projections of the states", "program": "our DFT code", "known_error": "In our tests on eleven compounds of Cr to Ni, VASP's U, which acts on other orbitals than our DFT code's, gave the d states 1 to 9 points more of the valence edge, in one made the lowest empty state another band's, and moved the d states' centre up by up to 0.4 eV and the anion's p down by up to 0.6 in the five where those were compared, while another choice of orbitals often changes a share by 10 to 60% of itself."}, "notes": ["Our DFT code projects the states on free atoms' orbitals, made orthogonal by Löwdin's method, and our own script averages over energy, so counts and shares are approximate.", "A shell's centre is the mean energy of the middle 80% of its filled states, over all its element's atoms, and its marks are the means around their 10% and 90% points. Its count includes its share of the bonds, so a formally empty shell has one too.", "What a shell has below the lowest energy that is counted, as in the 2s bands of N, O and F, is left out, so its count can be short.", "Energies are from the valence-band top, and states are counted down to −12 eV. A shell may have gaps between its marks, so its centre is a mean and needn't be a level. Weight in a distant band can pull a mark far out, and the centre too.", "The U lowers the filled states of the shell that it acts on and raises the empty ones, so these figures depend on its size.", "The shares of the highest filled and the lowest empty state are means over any states that are degenerate with them. Those within 0.3 eV can differ, since a flatter band nearby can outweigh that state.", "The rest of the states lies in shells that aren't named, such as most elements' outer s, or in no orbital, as between the atoms. Most metals' empty p shells aren't projected on, so their neighbours' counts and shares take in part of that weight.", "The remaining notes are on the crystal's structure and ground state.", "In our tests on oxides, the gap in r²SCAN with a U missed measured ones by 0.5 eV on average, and was about as often too wide as too narrow.", "r²SCAN+U+rVV10 can choose the wrong magnetic order, or give one to a crystal that really has none."], "caution": "The crystal's structure or ground state is in some doubt; see the notes after the results.", "structure": {"cell": {"a": 4.895, "b": 2.783, "c": 4.68, "beta": 111.01}, "sites": [["Co", "2a", 0, 0, 0], ["O", "4i", 0.2597, 0, 0.7871]], "relaxed_in": "r²SCAN+U+rVV10 (U = 2.3 eV on Co)", "starting_structure": "a calculated one from the Materials Project"}, "values": {"filled_shells": {"Co 3d": {"electrons_per_atom": 6.9, "centre_eV": -3.56, "lower_mark_eV": -6.0, "upper_mark_eV": -1.0}, "O 2p": {"electrons_per_atom": 4.8, "centre_eV": -3.03, "lower_mark_eV": -5.9, "upper_mark_eV": -0.6}}, "shares_within_0.3_eV_of_the_valence_band_top_percent": {"O 2p": 81, "Co 3d": 18, "the rest": 1}, "shares_within_0.3_eV_of_the_conduction_band_bottom_percent": {"Co 3d": 86, "O 2p": 12, "the rest": 2}, "shares_of_the_highest_filled_state_percent": {"O 2p": 92, "Co 3d": 7, "the rest": 1}, "shares_of_the_lowest_empty_state_percent": {"Co 3d": 92, "O 2p": 6, "the rest": 2}}, "ground_state": {"method": "r²SCAN+U+rVV10", "program": "our DFT code", "energy_above_hull_meV_per_atom": 200, "magnetic_order": "antiferromagnetic"}, "notes_on_the_results": {"notes": ["The remaining notes are on the crystal's structure and ground state.", "The crystal's structure is within 0.1 Å of space group R-3m.", "The crystal's relaxation began in space group P-1 with 12 atoms in the primitive cell, and ended within 0.03 Å of the higher symmetry of space group C2/m.", "Another structure of this formula, one from our own calculations in space group Pnnm, lies 85 meV per atom below the crystal.", "Another structure of this formula, in space group C2/m, lies 52 meV per atom below the crystal.", "The electrons with a U may settle in several states, and this is the lowest that a search found in this cell."]}, "run_times": {"this_property": ["Our DFT code, r²SCAN+U+rVV10 single point with density of states (24 atoms, 135 k-points, 960-point k-mesh for the density of states, spin-polarised): 3.3 min on 16 vCPUs (AMD EPYC)."]}}